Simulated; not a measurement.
{"formula": "GaMoF6", "space_group": "R-3", "property": "magnetocrystalline anisotropy and orbital moments", "method": {"name": "r²SCAN with spin–orbit coupling, in the projected form, by second variation", "program": "dft", "known_error": "On insulators with first-row d³ or high-spin d⁵ ions in our tests, it missed the measured anisotropy by up to 0.35 meV per magnetic atom. On eight of those in the DFT code, second variation missed by up to 0.13 meV, which was half of that crystal's measured value, and gave the wrong sign for one with a tiny anisotropy. r²SCAN has no unique form for spins that can tilt. On 60 random magnets with small cells, in the DFT code but with older PAW data and coarser k-meshes, the spin–orbit part in its multicollinear form, which we trust less, differed from the projected form's by a median of 21%, and had the other sign for 6. In the projected form, second variation came within 10% of self-consistent runs for 56 of the 58 of those that had both."}, "notes": ["These values belong to the calculated collinear order, which may well not be the real one, and another order would have others.", "With 4d and 5d ions we have set three insulators against measurements, whose sizes are uncertain by a factor of two or three. For SrRu₂O₆ and NaOsO₃ r²SCAN gave the measured easy axis, but a smaller size, by up to about five times, or fifteen with canting left out. For (NH₄)₂ReF₆, with rubidium standing in for its ammonium, it gave about twice the size that a powder's susceptibility suggests, and the other sign.", "The anisotropy is for 0 K, and includes the dipolar energy. We haven't tested the orbital moments against measurements.", "The remaining notes are on the crystal's structure and ground state.", "The gap in r²SCAN+U may be too narrow, but a U on Mo or W can also open a gap in a crystal that is really a metal.", "r²SCAN+U can choose the wrong magnetic order, or give one to a crystal that really has none."], "caution": "Some of these results are doubtful; see the notes after them.", "structure": {"cell": {"a": 5.059, "c": 13.78}, "sites": [["Ga", "3a", 0, 0, 0], ["Mo", "3b", 0, 0, 0.5], ["F", "18f", 0.0181, 0.3748, 0.746]], "relaxed_in": "r²SCAN+U (U = 2.7 eV on Mo)", "starting_structure": "a calculated one, made by putting other elements into a structure from the Materials Project or the Crystallography Open Database and relaxing it with the learned potential PET-OMat"}, "values": {"anisotropy_constant_MJ_per_m3": -0.24, "anisotropy_energy_meV_per_magnetic_atom": -0.15, "easy_plane_at_right_angles_to": "c", "direction_is_clear_of_the_known_error": false, "field_that_turns_it_out_of_the_plane_T": 1.7, "spin_magnetisation_T": 0.34, "orbital_moments_μB": {"spins along c": {"Mo": -0.074}, "spins along a": {"Mo": -0.076}}}, "ground_state": {"method": "r²SCAN+U", "program": "dft", "energy_above_hull_meV_per_atom": 0, "magnetic_order": "ferromagnetic", "kind_of_order_is_decided_in_this_method": false}, "notes_on_the_results": {"notes": ["Spin–orbit coupling is added to the collinear state by second variation. In r²SCAN the spin moments within atomic spheres are Mo 1.76, F 0.03 μB. This calculation leaves out the U, so its moments and gap differ from the ground state's. Without spin–orbit coupling, and on a rough k-mesh, the gap is about 2.9 eV.", "The spins come out lying in the plane at right angles to c. Along c they cost 0.151 meV per magnetic atom more, so K = −0.237 MJ/m³. In our tests on insulators semilocal functionals have missed by as much as this K, so which direction is easiest is in some doubt.", "In meV per magnetic atom, the energy along a less that along c is made of −0.149 from spin–orbit coupling in second variation and −0.002 from the dipolar fields between the atoms (without a sample's shape). Half the change in each element's spin–orbit energy is Ga −0.002, Mo −0.147, F −0.002. That splits what two elements cause together equally between them, and would add up to the first part if second order were exact.", "Orbital moments are means over a site's atoms, projected on orthogonalised (Löwdin) atomic orbitals, in second variation, and positive where parallel to the atom's spin.", "As a magnet it has no easy axis, and so no magnetic hardness.", "The dipolar part is summed over the spin density of the run without spin–orbit coupling. It leaves out each atom's field on itself, taking an atom to be all the points that lie nearest to it. With touching spheres as the atoms, it would be −0.003 meV per magnetic atom, in place of −0.002.", "In its projected form, r²SCAN sees the spin density only along the direction that is being tested, so a tilt of the spins away from that direction has no exchange field.", "The finest k-mesh has 784 points, with a smearing of 0.05 eV. The directions are compared by their free energies at that smearing. The PAW data and the cutoff, of 627 eV, are the defaults of the DFT code.", "The remaining notes are on the crystal's structure and ground state.", "The magnetic order is undecided, since the lowest states are too close to rank with confidence.", "The gap depends on the order: in r²SCAN+U and on the same k-points, another state, with opposed spins and no net moment, has a gap that is 0.12 eV wider."]}, "run_times": {"this_property": ["r²SCAN single point (8 atoms, 98 k-points, spin-polarised): 20 s on 4 vCPUs (Intel Xeon).", "NumPy and SciPy, dipolar sum over the spin density: 8 s on 4 vCPUs (Intel Xeon).", "r²SCAN single point with force-theorem magnetic anisotropy, continued from the converged state, 2 runs (8 atoms, 98 k-points, spin-polarised): 34 s and 2.3 min (784-point k-mesh for the non-self-consistent bands) on 4 vCPUs (Intel Xeon).", "Together these used 13 vCPU-minutes."]}}